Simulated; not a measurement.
{"material": "amorphous Si₉₅C₅ at 2.349 g/cm³", "nominal_atomic_percent": {"C": 5.0, "Si": 95.0}, "how_its_cells_were_made": "Learned potentials (NEPs) cooled 6 melts of about 100 atoms (starting temperature 2100 to 2300 K) at 4.8 to 300 K/ps, at the stated density. Of several coolings of each, the amorphous one of lowest energy was annealed by the learned potential PET-MAD. The amorphous ones were 5 from NEP89 and 1 from the NEP fitted to PBEsol. VASP, in r²SCAN+rVV10 without spin, then relaxed each glass's atoms at 0 K. Springs hindered gas molecules from forming while it was hot. The density is an input. So fast a quench leaves far more dangling bonds than a real film has, and the composition may really crystallise or unmix.", "cell": "Number 4 of 6. One cell's values scatter about the glass's.", "atoms_in_the_cell": {"C": 5, "Si": 95}, "structure": {"method": "A learned potential's quench, last relaxed in r²SCAN+rVV10 by our DFT code.", "cubic_cell_side_angstrom": 12.447, "positions_angstrom": {"C": [[0.99, 9.43, 5.01], [3.83, 6.48, 9.92], [0.38, 11.91, 3.01], [4.69, 8.81, 8.08], [0.44, 11.84, 6.3]], "Si": [[6.2, 11.69, 5.96], [0.54, 9.96, 6.79], [0.19, 3.34, 0.32], [7.47, 2.95, 7.26], [11.21, 1.14, 10.69], [8.38, 10.69, 12.21], [11.48, 0.3, 7.23], [5.31, 3.22, 8.28], [6.36, 6.47, 12.16], [9.56, 0.28, 5.9], [1.84, 3.61, 11.1], [8.55, 5.75, 4.85], [6.63, 7.13, 4.66], [9.5, 2.05, 4.3], [12.29, 7.91, 4.98], [6.07, 8.23, 6.85], [2.33, 5.84, 11.05], [9.07, 5.78, 7.1], [6.85, 6.28, 7.87], [8.83, 1.92, 11.06], [3.75, 8.1, 0.61], [1.99, 0.13, 2.57], [7.61, 0.66, 7.2], [2.49, 2.26, 3.3], [5.44, 3.61, 4.45], [12.44, 11.07, 4.55], [5.93, 11.13, 0.34], [12.41, 6.46, 11.06], [10.24, 5.41, 3.22], [3.18, 6.89, 4.3], [8.72, 7.71, 9.93], [8.44, 1.11, 2.47], [1.2, 8.65, 8.66], [11.18, 11.68, 9.35], [8.11, 7.03, 1.07], [0.79, 3.68, 2.53], [9.3, 8.46, 12.15], [5.47, 11.85, 9.54], [5.39, 9.33, 1.78], [10.17, 7.53, 8.13], [5.13, 5.76, 3.52], [7.64, 9.85, 6.52], [5.51, 3.02, 0.75], [10.91, 4.73, 11.89], [3.74, 2.33, 11.72], [5.28, 5.32, 9.27], [11.6, 8.03, 0.33], [5.26, 12.22, 2.37], [11.36, 3.5, 3.96], [0.23, 10.06, 0.1], [4.78, 7.75, 11.05], [3.45, 10.59, 2.7], [11.65, 2.65, 7.64], [0.5, 2.38, 9.55], [9.49, 11.65, 1.58], [7.94, 2.71, 0.76], [9.56, 3.72, 8.06], [3.72, 11.32, 11.72], [10.11, 10.63, 4.99], [4.04, 10.58, 8.0], [0.64, 6.0, 6.5], [1.5, 5.95, 2.75], [2.17, 2.53, 5.59], [2.21, 0.92, 8.76], [2.82, 9.36, 4.57], [2.07, 0.35, 6.47], [9.02, 11.1, 10.02], [7.73, 3.56, 5.02], [7.65, 0.4, 9.54], [5.64, 9.43, 9.67], [2.52, 11.27, 9.71], [0.47, 10.29, 10.19], [11.82, 11.79, 1.49], [5.06, 5.23, 1.21], [3.0, 6.04, 6.51], [4.31, 1.49, 9.58], [0.1, 1.01, 0.08], [7.08, 11.99, 3.76], [3.34, 7.55, 8.39], [9.26, 4.06, 10.31], [12.26, 6.77, 8.64], [4.74, 2.11, 2.76], [7.51, 5.65, 10.31], [11.85, 7.08, 2.68], [7.29, 8.41, 2.83], [7.8, 9.57, 8.85], [10.81, 9.04, 6.48], [2.45, 0.6, 0.24], [2.9, 5.99, 0.87], [2.47, 9.95, 0.67], [0.18, 3.77, 5.88], [8.61, 10.28, 3.27], [9.2, 4.88, 1.17], [4.0, 3.81, 6.37], [3.82, 11.27, 5.84]]}}, "density": {"method": "It's an input.", "g_per_cm3": 2.35}, "pressure": {"method": "The static pressure at that density, in r²SCAN+rVV10 by our DFT code.", "known_error": "It was within 1.5 GPa of VASP's in 19 films. It depends on the quench, and isn't a prediction of a deposited film's stress.", "gpa": -0.3}, "thermal_conductivity": {"method": "Calculated by the harmonic theory of Allen and Feldman, in r²SCAN+rVV10 without spin, by our plane-wave PAW DFT code. That relaxed the cell's atoms again at its volume, to 0.003 eV/Å, and found its force constants by perturbation theory, at 500 eV and the k-point (¼, ¼, ¼). They were interpolated to 4×4×4 wavevectors. The long-ranged forces of the Born charges are left out in this cell, where the filled and empty levels at that k-point, which may be a defect's, lie within 0.5 eV, and the levels there are smeared by 0.05 eV. A mode's diffusivity sums its couplings to the others by the heat flux, and we gave that sum's delta function a Gaussian's standard deviation of 1.1 meV, which is four spacings of the lower half of the modes. The modes have Bose–Einstein statistics, and the structure is frozen at every temperature. Anharmonicity, the long free paths of sound waves, any electrons' heat and a film's interfaces are left out.", "known_error": "It failed its check, and can read far too low. For 17 films of silicon nitride, silicon and carbon at room temperature, it gave a median 0.7 of the measured value, and 0.4 to 1.0 for eight in ten. It told them apart no better than one constant does. Hydrogenated silicon came out at a third of the measured value, and a bulk diamond-like carbon at under a tenth. Three carbon films read 0.8 to 1.5 at room temperature, and 0.4 to 0.9 at 100 K.", "cautions": ["Some of these results are doubtful; see the notes after them."], "at_300_k_w_per_m_k": 0.804, "along_x_y_and_z_at_300_k_w_per_m_k": [0.837, 0.763, 0.813], "by_temperature_w_per_m_k": {"100 K": 0.48, "150 K": 0.635, "200 K": 0.722, "250 K": 0.773, "300 K": 0.804, "400 K": 0.839, "500 K": 0.857, "600 K": 0.866}, "notes_on_the_results": {"cautions": ["In this cell, halving or doubling the Gaussian changes the value at 300 K by 13%.", "In this cell, halving or doubling the Gaussian changes the value at 100 K by 20%."]}}, "run_times": ["r²SCAN+rVV10 relaxation, perturbation theory and Allen–Feldman sums in our DFT code (100 atoms): 1,266 s on 16 vCPUs (AMD EPYC)."]}